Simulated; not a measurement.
{"formula": "Li2ZrO3", "space_group": "C2/c", "property": "relaxed structure and ground state", "method": {"name": "r²SCAN+D4", "program": "dft", "in_general": "The crystal is relaxed with density functional theory in a plane-wave PAW code, using r²SCAN+D4, with spin. That is r²SCAN, a meta-GGA functional, with the D4 correction for dispersion forces. DFT starts from a learned potential's guess (PET-MAD or PET-OMat) where that lies near the starting structure, and from the starting structure too where the guess goes far. A few collinear magnetic orders are tried wherever a moment survives, and the relaxation keeps the starting symmetry unless such an order lowers it. All this is at 0 K, for perfectly ordered crystals, without zero-point energy, spin–orbit coupling or a Hubbard U. D4 adds an attraction between pairs of atoms, whose strength goes by their elements, their numbers of neighbours and their estimated charges, and a term for triples. For many elements the pairs' strength can change abruptly with the number of neighbours, which put steps of up to 40 meV per atom in the energies of their measured crystals as we scaled the cells. Such steps turned up with Be, Na, Mg, K, Ca, Cr, Mn, Fe, Co, Ni, Rb, Sr, Tc, Ru, Pd, In, Sn, Cs, Ba, Eu, Re, Os, Tl and Pb, though seldom with some of them. Smaller ones, of up to about 7 meV per atom, also turned up with some of the other elements, most often Mo and W."}, "values": {"volume_Å3_per_atom": 10.03, "density_g_per_cm3": 4.22, "formation_energy_eV_per_atom": -2.996, "band_gap_eV": 4.47, "least_direct_gap_eV": 4.5, "magnetic_order": "none"}, "structure": {"cell": {"a": 5.345, "b": 9.021, "c": 5.38, "beta": 111.82}, "sites": [["Li", "4e", 0, 0.2415, 0.25], ["Li", "4e", 0, 0.9251, 0.25], ["Zr", "4e", 0, 0.5915, 0.25], ["O", "4c", 0.25, 0.25, 0], ["O", "8f", 0.2318, 0.4241, 0.5118]], "relaxed_in": "r²SCAN+D4", "starting_structure": "a calculated one from the Materials Project", "before_relaxation": {"space_group": "C2/c", "cell": {"a": 5.349, "b": 9.029, "c": 5.385, "beta": 111.78}, "sites": [["Li", "4e", 0, 0.2403, 0.25], ["Li", "4e", 0, 0.9242, 0.25], ["Zr", "4e", 0, 0.5913, 0.25], ["O", "4c", 0.25, 0.25, 0], ["O", "8f", 0.2321, 0.4241, 0.5117]]}}, "notes_on_the_results": {"notes": ["Relaxed Li₂ZrO₃: space group C2/c, 12 atoms in the primitive cell, 10.03 Å³ per atom, 4.22 g/cm³", "Neighbours: Li1 has 6 O (2 at 2.14 and 4 at 2.22 Å) [LiO₆ octahedron, angles 84 to 95°]. Li2 has 6 O (2 at 2.05, 2 at 2.18 and 2 at 2.35 Å) [LiO₆ octahedron, uneven bonds, angles 86 to 97°]. Zr has 6 O (2 at 2.07, 2 at 2.09 and 2 at 2.12 Å) [ZrO₆ octahedron, angles 83 to 93°]. O1 has 2 Zr at 2.07 Å and 4 Li (2 at 2.18 and 2 at 2.22 Å). O2 has 4 Li at 2.05 to 2.35 Å and 2 Zr at 2.09 and 2.12 Å. The shortest Li–Li distance is 2.86 Å, Li–Zr 3.00 Å and Zr–Zr 3.16 Å.", "Formation energy: −2.996 eV per atom, from bcc Li (space group Im-3m), ω-Zr (space group P6/mmm; r²SCAN+D4 puts this form 13 meV per atom lower than hcp Zr) and O₂ molecules.", "Magnetism: no moments survive from a start with parallel spins.", "Band gap (r²SCAN+D4): 4.47 eV, indirect, from Γ to the zone-boundary point k = (0, 1, 0). The least direct gap is 4.50 eV, at the zone-boundary point k = (0, 1, 0). Here k is in the reciprocal axes of the conventional cell."]}, "run_times": {"this_calculation": ["r²SCAN+D4 single point, 2 runs (12 atoms): 6 s (84 k-points, spin-polarised) and 7 s (288 k-points) on 4 vCPUs (AMD EPYC).", "r²SCAN+D4 relaxation (12 atoms, 84 k-points, 7 steps): 11 s on 4 vCPUs (AMD EPYC).", "r²SCAN+D4 single point with band energies (12 atoms, 84 k-points, bands at 150 k-points): 7 s on 16 vCPUs (Intel Xeon).", "r²SCAN+D4 single point with band energies (12 atoms, 84 k-points, bands at 10 k-points): 4 s on 4 vCPUs (AMD EPYC).", "Together these used 3.7 vCPU-minutes."]}}